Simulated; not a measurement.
{"formula": "TaFeCoPt", "space_group": "Pmmm", "property": "orbital make-up of the electronic states", "method": {"name": "r²SCAN, with Löwdin's projections of the states", "program": "our DFT code", "known_error": "In our tests on 61 crystals, our DFT code and VASP agreed within 0.05 eV on a centre and 1 point on a share nine times in ten, but another choice of orbitals often changes a share by 10 to 60% of itself, and typically moves a centre by 0.1 eV, or by 0.3 for an early metal's d and 0.7 for a metal's p."}, "notes": ["Our DFT code projects the states on free atoms' orbitals, made orthogonal by Löwdin's method, and our own script averages over energy, so counts and shares are approximate.", "A shell's centre is the mean energy of the middle 80% of its filled states, over all its element's atoms, and its marks are the means around their 10% and 90% points. Its count includes its share of the bonds, so a formally empty shell has one too.", "Energies are from the Fermi level, and states are counted down to −12 eV, or −17 for Ta 5d. A shell may have gaps between its marks, so its centre is a mean and needn't be a level. Weight in a distant band can pull a mark far out, and the centre too.", "Densities of states are of both spins, and are converged to about 5%, except beside narrow peaks and in dips. Those at the Fermi level are averaged over about 0.1 eV, so beside a steep edge they take in its tail.", "The rest of the states lies in shells that aren't named, such as most elements' outer s, or in no orbital, as between the atoms. Most metals' empty p shells aren't projected on, so their neighbours' counts and shares take in part of that weight.", "These states are calculated without spin–orbit coupling, which would split Pt 5d and Ta 5d.", "The remaining notes are on the crystal's structure and ground state.", "r²SCAN puts the magnetic metals Cr, Fe and Co too low in energy beside many of their compounds, so one that has been made can seem unstable, most of all where that element is among its competing phases.", "r²SCAN can give a metal moments that are too large, or that the real one lacks, and can choose the wrong order."], "structure": {"cell": {"a": 3.671, "b": 3.793, "c": 3.862}, "sites": [["Ta", "1a", 0, 0, 0], ["Fe", "1d", 0.5, 0, 0.5], ["Co", "1f", 0.5, 0.5, 0], ["Pt", "1g", 0, 0.5, 0.5]], "relaxed_in": "r²SCAN", "starting_structure": "a calculated one from the Alexandria database"}, "values": {"filled_shells": {"Ta 5d": {"electrons_per_atom": 4.0, "centre_eV": -3.66, "lower_mark_eV": -6.4, "upper_mark_eV": -1.3}, "Fe 3d": {"electrons_per_atom": 6.8, "centre_eV": -2.81, "lower_mark_eV": -5.2, "upper_mark_eV": -0.9}, "Co 3d": {"electrons_per_atom": 7.9, "centre_eV": -2.02, "lower_mark_eV": -4.2, "upper_mark_eV": -0.9}, "Pt 5d": {"electrons_per_atom": 8.9, "centre_eV": -4.81, "lower_mark_eV": -6.3, "upper_mark_eV": -2.1}}, "states_at_the_fermi_level_per_eV_per_atom": 0.29, "mean_states_per_eV_per_atom_in_ranges_from_the_fermi_level": {"−1.5 to 0 eV": 0.88, "−0.3 to 0 eV": 0.29, "0 to 0.3 eV": 0.37, "0 to 1.5 eV": 0.99}, "shares_at_the_fermi_level_percent": {"Fe 3d": 40, "Co 3d": 24, "Ta 5d": 18, "Pt 5d": 7, "the rest": 11}, "states_at_the_fermi_level_per_eV_per_atom_of_its_element": {"Ta 5d": 0.21, "Fe 3d": 0.46, "Co 3d": 0.27, "Pt 5d": 0.084}}, "ground_state": {"method": "r²SCAN", "program": "our DFT code", "energy_above_hull_meV_per_atom": 150, "magnetic_order": "ferromagnetic"}, "notes_on_the_results": {"notes": ["Within 1.5 eV of the Fermi level the density of states, per eV and atom and averaged over about 0.1 eV, is highest (1.51) at −1.05 eV. Within 1.5 eV of the Fermi level it is lowest (0.28) at −0.10 eV."]}, "run_times": {"this_property": ["Our DFT code, r²SCAN single point with density of states (4 atoms, 810 k-points, 5,202-point k-mesh for the density of states, spin-polarised): 28 s on 16 vCPUs (AMD EPYC)."]}}